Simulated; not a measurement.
{"formula": "CdGeAsP", "space_group": "I2_12_12_1", "property": "point defect", "of": {"defect": "Al on Ge's site"}, "method": {"name": "r²SCAN supercell at one k-point, searched from several starting structures in PBEsol, corrected for its size, and set against HSE06's band edges", "program": "VASP 6.6.1, with our DFT code for the band edges and the permittivity, and pydefect 0.10.1 for the correction", "known_error": "Twenty-four acceptors' levels were 0.26 eV from measured ones on average, and mostly too deep; formation energies were 0.5 eV off for Schottky and Frenkel pairs, nearly all in halides, and a like calculation of neutral oxygen vacancies was 0.8 eV off."}, "notes": ["Charges from +1 to −1 were calculated, in a supercell of 48 atoms whose images lie 10.8 Å apart. There, at one mean-value k-point, away from Γ, VASP relaxed nine defect structures with PBEsol, and then, with r²SCAN, the best at each charge that the defect held. A relaxation stops, often at its first step in the second functional, once it is predicted to gain under 4 meV more in the first or 8 meV in the second, and that gain is counted. One that runs out of steps may have up to 50 meV left. The size correction (after Kumagai and Oba) uses a static permittivity of 14.8 to 14.9 by axis.", "Only the nearest neighbours are listed, so longer bonds may be left out."], "structure": {"cell": {"a": 5.821, "b": 5.907, "c": 11.077}, "sites": [["Cd", "4c", 0, 0.25, 0.1162], ["Ge", "4c", 0, 0.25, 0.622], ["As", "4a", 0.2748, 0, 0.25], ["P", "4b", 0.25, 0.5369, 0]], "relaxed_in": "r²SCAN", "starting_structure": "a calculated one from the Materials Project"}, "values": {"host_band_gap_eV": 1.05, "stable_charges": [0, -1], "transition_levels": [{"charges": "0/-1", "above_valence_band_eV": 0.02, "below_conduction_band_eV": 1.03, "kind": "shallow acceptor"}], "formation_energy_with_fermi_level_at_valence_band_top_eV": {"+1": 1.37, "0": 0.84, "-1": 0.85}, "formation_energy_with_fermi_level_in_mid_gap_eV": 0.33, "growth_for_these_energies": {"favours_the_defect": "most", "chemical_potentials_from_elements_at_0_K_eV": {"Al": -1.28, "Ge": -0.07}, "in_equilibrium_with": ["the phases into which the crystal would decompose, in its place", "solid CdGeAs₂ from the Materials Project", "solid CdGeP₂ from the Materials Project", "solid AlP from the Materials Project", "solid Cd₃As₂ from the Materials Project", "solid CdP₂ from the Materials Project"]}}, "ground_state": {"method": "r²SCAN", "program": "our DFT code", "energy_above_hull_meV_per_atom": 6, "magnetic_order": "none"}, "notes_on_the_results": {"notes": ["Aligned by the mean electrostatic potential, HSE06's valence-band top lies 0.21 eV below r²SCAN's, and its conduction-band bottom 0.17 eV above r²SCAN's, whose gap is 0.67 eV with the supercell's settings. Unless it is said below, a deep level stays put while those edges move, so its depth changes by that edge's shift.", "The level (0/−1) is shallow: no deeper state of its hole was found by a search that began in PBEsol, and a hydrogen-like model with a calculated band mass of 0.28 free-electron masses binds it by roughly 0.018 eV. No positive state was found to be stable in the gap (though the crossing (+1/−1) lies only 0.26 eV inside the valence band).", "At a charge of −1, it has 2 P at 2.35 Å and 2 As at 2.43 Å, where Ge had 2 P at 2.35 Å and 2 As at 2.43 Å.", "At a charge of +1 it or the atoms near it can rearrange, but the best such structure that was found misses being stable by 0.53 eV where it comes nearest: it has 2 As at 2.35 Å and 2 P at 2.36 Å, where Ge had 2 P at 2.35 Å and 2 As at 2.43 Å, and lies 0.4 Å off the site, and 2 P atoms have moved 0.8 Å off their sites, and two P have formed a bond of 2.28 Å.", "These energies put the crystal 6 meV per atom above its competing phases of other formulas, which is within the functional's error, so it is taken as level with them, which narrows the chemical potentials' range or fixes them.", "With the Fermi level less than 0.20 eV below the conduction-band bottom its energy is below zero, so it would form until it had pushed the Fermi level back.", "The remaining notes are on the crystal's structure and ground state.", "At its size, the gap in r²SCAN is typically 20 to 40% too narrow, by our tests, and can be under half the real one."]}, "run_times": {"this_property": ["Our DFT code, r²SCAN single point (8 atoms, 48 k-points): 10 s on 4 vCPUs (Intel Xeon Platinum 8259CL).", "Our DFT code, HSE06 single point with band energies (8 atoms, 75 k-points, bands at 3 k-points): 67 s on 16 vCPUs (AMD EPYC).", "Our DFT code, r²SCAN single point with band energies (8 atoms, 5×5×5 k-mesh, bands at 4 k-points): 13 s on 4 vCPUs (Intel Xeon).", "Our DFT code, r²SCAN DFPT Γ-point phonons, permittivity and Born charges with their ground state (8 atoms, 200 k-points, further k-points of its own for the field's response): 2.5 min on 16 vCPUs (AMD EPYC).", "pydefect, finite-size charge corrections, 8 runs: 2 s each on 4 vCPUs (Intel Xeon), summing to 16 s.", "Its runs, timed or not, include those on the perfect crystal, and any on an element, but not those behind its hull of competing phases."]}}